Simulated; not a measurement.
{"material": "amorphous Be₀.₆Hf₀.₄O₁.₄ on GaN", "family": "amorphous insulators on GaN and silicon carbide", "design": {"channel": "GaN", "host": "Be", "guest": "Hf", "share": 0.4, "nitrogen": 0}, "what": "one periodic stack of amorphous Be₀.₆Hf₀.₄O₁.₄ and GaN(0001), with two interfaces", "formula": "Be32Ga120Hf21H18N120O83", "method": "Quenched from the melt with the learned potential PET-MAD, and partly relaxed in r²SCAN with the channel's inner planes held. The barriers use this stack's line-up, HSE06 edges for the channel, and dielectric-dependent PBE0 edges for the vibrating glass. The channel is two mirrored halves, whose backs are capped with hydrogen and face each other across a gap.", "check_against_measurements": {"summary": "Barriers for holes were compared with 18 photoemission values from three groups, mostly of simple oxides on GaN. A change of insulator within one group's values was 0.63 eV off, against 1.03 eV for predicting no change, but among the metal oxides alone it was hardly better than predicting no change. Barriers for electrons failed the same check (1.6 eV off, no better than no change), and oxynitrides, the interface's own dipole and the other properties are unchecked.", "properties": {"barrier for holes": {"bar": "missed, with an error in a change of 0.63 eV, where 0.5 was allowed and predicting no change gives 1.03", "least_change_taken_as_resolved": "0.65 eV"}}, "failed": {"barrier for electrons": "an error in a change of 1.63 eV, against a bar of 0.50 and 1.60 for predicting no change"}}, "known_limit": "Against 12 measured cases on GaN and SiC, ten of this method's conduction edges were within about 0.8 eV, as often high as low. MgO's was about 3 eV too low, and that of an oxide of Al and Ti 1.5 eV too high. So a change in the barrier for electrons between insulators was no better than predicting none.", "caveats": ["By our own rule, a cell is partly crystallised if its cations' strongest Bragg peak is over half a perfect crystal's. Glassy ones have 0.15 to 0.4 of it, and some lie between.", "The hybrid's gaps of these glasses can miss those of real films by about 2 eV either way. Silica's is 9.9 eV against a measured 8.9 (Afanas'ev and Stesmans, 2000), and MgO's barriers on GaN are 2.3 eV for holes and 0.1 for electrons, against a measured 1.2 and 2.8 (Supardan and colleagues, 2019)."], "quench_ps": 14.4, "partly_crystallised": false, "strongest_bragg_peak_of_the_cations": 0.147, "barriers_ev": {"electrons": 2.402, "holes": 1.395}, "r2scan_gap_at_one_k_point_ev": 2.383, "largest_force_left_ev_angstrom": 0.054, "structure_from_learned_potential": {"lattice_angstrom": [[9.567, 5.524, 0.0], [-9.567, 5.524, 0.0], [0.0, 0.0, 44.508]], "sites_fractional": [["Ga", 0.002, 0.5105, 0.6333], ["Ga", 0.1704, 0.8363, 0.6263], ["Ga", 0.0036, 0.9959, 0.6277], ["Ga", 0.1743, 0.3373, 0.6317], ["Ga", 0.3331, 0.6711, 0.6307], ["Ga", 0.336, 0.17, 0.6278], ["Ga", 0.5059, 0.4995, 0.6293], ["Ga", 0.6641, 0.8304, 0.6273], ["Ga", 0.4941, 0.9963, 0.6307], ["Ga", 0.6706, 0.319, 0.6345], ["Ga", 0.8331, 0.6694, 0.6257], ["Ga", 0.8368, 0.157, 0.6339], ["N", 0.1664, 0.6659, 0.6147], ["N", 0.3364, 0.0039, 0.6137], ["N", 0.1667, 0.1677, 0.6152], ["N", 0.3394, 0.5055, 0.6166], ["N", 0.4981, 0.8348, 0.6152], ["N", 0.5095, 0.3336, 0.6169], ["N", 0.6658, 0.666, 0.6133], ["N", 0.8359, 0.9952, 0.615], ["N", 0.67, 0.1571, 0.6173], ["N", 0.8289, 0.4941, 0.6178], ["N", 0.0022, 0.8311, 0.6134], ["N", 0.0009, 0.336, 0.6204], ["Ga", 0.1664, 0.6656, 0.5716], ["Ga", 0.3344, 0.0006, 0.5709], ["Ga", 0.1668, 0.1673, 0.5716], ["Ga", 0.3342, 0.5012, 0.5725], ["Ga", 0.4988, 0.8337, 0.5718], ["Ga", 0.5027, 0.3339, 0.5725], ["Ga", 0.6659, 0.6666, 0.5706], ["Ga", 0.8335, 0.0, 0.5717], ["Ga", 0.6673, 0.1653, 0.5731], ["Ga", 0.8324, 0.4973, 0.5729], ["Ga", 0.0005, 0.8336, 0.5703], ["Ga", 0.9998, 0.3336, 0.574], ["N", 0.0, 0.5, 0.5577], ["N", 0.1667, 0.8333, 0.5577], ["N", 0.0, 0.0, 0.5577], ["N", 0.1667, 0.3333, 0.5577], ["N", 0.3333, 0.6667, 0.5577], ["N", 0.3333, 0.1667, 0.5577], ["N", 0.5, 0.5, 0.5577], ["N", 0.6667, 0.8333, 0.5577], ["N", 0.5, 0.0, 0.5577], ["N", 0.6667, 0.3333, 0.5577], ["N", 0.8333, 0.6667, 0.5577], ["N", 0.8333, 0.1667, 0.5577], ["Ga", 0.0, 0.5, 0.5137], ["Ga", 0.1667, 0.8333, 0.5137], ["Ga", 0.0, 0.0, 0.5137], ["Ga", 0.1667, 0.3333, 0.5137], ["Ga", 0.3333, 0.6667, 0.5137], ["Ga", 0.3333, 0.1667, 0.5137], ["Ga", 0.5, 0.5, 0.5137], ["Ga", 0.6667, 0.8333, 0.5137], ["Ga", 0.5, 0.0, 0.5137], ["Ga", 0.6667, 0.3333, 0.5137], ["Ga", 0.8333, 0.6667, 0.5137], ["Ga", 0.8333, 0.1667, 0.5137], ["N", 0.1667, 0.6667, 0.4993], ["N", 0.3333, 1.0, 0.4993], ["N", 0.1667, 0.1667, 0.4993], ["N", 0.3333, 0.5, 0.4993], ["N", 0.5, 0.8333, 0.4993], ["N", 0.5, 0.3333, 0.4993], ["N", 0.6667, 0.6667, 0.4993], ["N", 0.8333, 1.0, 0.4993], ["N", 0.6667, 0.1667, 0.4993], ["N", 0.8333, 0.5, 0.4993], ["N", 0.0, 0.8333, 0.4993], ["N", 1.0, 0.3333, 0.4993], ["Ga", 0.1667, 0.6667, 0.4553], ["Ga", 0.3333, 1.0, 0.4553], ["Ga", 0.1667, 0.1667, 0.4553], ["Ga", 0.3333, 0.5, 0.4553], ["Ga", 0.5, 0.8333, 0.4553], ["Ga", 0.5, 0.3333, 0.4553], ["Ga", 0.6667, 0.6667, 0.4553], ["Ga", 0.8333, 1.0, 0.4553], ["Ga", 0.6667, 0.1667, 0.4553], ["Ga", 0.8333, 0.5, 0.4553], ["Ga", 0.0, 0.8333, 0.4553], ["Ga", 1.0, 0.3333, 0.4553], ["N", 0.0, 0.5, 0.441], ["N", 0.1667, 0.8333, 0.441], ["N", 0.0, 0.0, 0.441], ["N", 0.1667, 0.3333, 0.441], ["N", 0.3333, 0.6667, 0.441], ["N", 0.3333, 0.1667, 0.441], ["N", 0.5, 0.5, 0.441], ["N", 0.6667, 0.8333, 0.441], ["N", 0.5, 0.0, 0.441], ["N", 0.6667, 0.3333, 0.441], ["N", 0.8333, 0.6667, 0.441], ["N", 0.8333, 0.1667, 0.441], ["Ga", 0.0, 0.5, 0.397], ["Ga", 0.1667, 0.8333, 0.397], ["Ga", 0.0, 0.0, 0.397], ["Ga", 0.1667, 0.3333, 0.397], ["Ga", 0.3333, 0.6667, 0.397], ["Ga", 0.3333, 0.1667, 0.397], ["Ga", 0.5, 0.5, 0.397], ["Ga", 0.6667, 0.8333, 0.397], ["Ga", 0.5, 0.0, 0.397], ["Ga", 0.6667, 0.3333, 0.397], ["Ga", 0.8333, 0.6667, 0.397], ["Ga", 0.8333, 0.1667, 0.397], ["N", 0.1667, 0.6667, 0.3826], ["N", 0.3333, 1.0, 0.3826], ["N", 0.1667, 0.1667, 0.3826], ["N", 0.3333, 0.5, 0.3826], ["N", 0.5, 0.8333, 0.3826], ["N", 0.5, 0.3333, 0.3826], ["N", 0.6667, 0.6667, 0.3826], ["N", 0.8333, 1.0, 0.3826], ["N", 0.6667, 0.1667, 0.3826], ["N", 0.8333, 0.5, 0.3826], ["N", 0.0, 0.8333, 0.3826], ["N", 1.0, 0.3333, 0.3826], ["H", 0.3333, 1.0, 0.3597], ["H", 0.1667, 0.1667, 0.3597], ["H", 0.3333, 0.5, 0.3597], ["H", 0.5, 0.8333, 0.3597], ["H", 0.6667, 0.6667, 0.3597], ["H", 0.6667, 0.1667, 0.3597], ["H", 0.8333, 0.5, 0.3597], ["H", 0.0, 0.8333, 0.3597], ["H", 1.0, 0.3333, 0.3597], ["Ga", 0.9987, 0.5011, 0.9973], ["Ga", 0.172, 0.8281, 0.9991], ["Ga", 0.9983, 0.9998, 0.9981], ["Ga", 0.1638, 0.3239, 0.9995], ["Ga", 0.3269, 0.6569, 0.0025], ["Ga", 0.335, 0.1615, 0.0009], ["Ga", 0.4986, 0.4993, 0.0016], ["Ga", 0.6611, 0.8323, 0.0008], ["Ga", 0.504, 0.0027, 0.0015], ["Ga", 0.6686, 0.3356, 0.0001], ["Ga", 0.8345, 0.6684, 0.9982], ["Ga", 0.8333, 0.168, 0.0019], ["N", 0.1622, 0.6614, 0.0155], ["N", 0.3346, 0.9957, 0.015], ["N", 0.1654, 0.1597, 0.0144], ["N", 0.3287, 0.4902, 0.0158], ["N", 0.4948, 0.8295, 0.0142], ["N", 0.5005, 0.3322, 0.0142], ["N", 0.6674, 0.6674, 0.0143], ["N", 0.8321, 0.9991, 0.0147], ["N", 0.6684, 0.1693, 0.0158], ["N", 0.8351, 0.5039, 0.0134], ["N", 0.0044, 0.8345, 0.0121], ["N", 0.0027, 0.3362, 0.0133], ["Ga", 0.1653, 0.6658, 0.0585], ["Ga", 0.3329, 0.999, 0.0585], ["Ga", 0.1662, 0.1655, 0.0582], ["Ga", 0.3324, 0.498, 0.0589], ["Ga", 0.4995, 0.8329, 0.0585], ["Ga", 0.5002, 0.3331, 0.0583], ["Ga", 0.6674, 0.6667, 0.0582], ["Ga", 0.8339, 1.0, 0.0584], ["Ga", 0.6671, 0.1674, 0.059], ["Ga", 0.8344, 0.5012, 0.0576], ["Ga", 0.0011, 0.8339, 0.0571], ["Ga", 0.0014, 0.3351, 0.0577], ["N", 0.0, 0.5, 0.0727], ["N", 0.1667, 0.8333, 0.0727], ["N", 0.0, 0.0, 0.0727], ["N", 0.1667, 0.3333, 0.0727], ["N", 0.3333, 0.6667, 0.0727], ["N", 0.3333, 0.1667, 0.0727], ["N", 0.5, 0.5, 0.0727], ["N", 0.6667, 0.8333, 0.0727], ["N", 0.5, 0.0, 0.0727], ["N", 0.6667, 0.3333, 0.0727], ["N", 0.8333, 0.6667, 0.0727], ["N", 0.8333, 0.1667, 0.0727], ["Ga", 0.0, 0.5, 0.1167], ["Ga", 0.1667, 0.8333, 0.1167], ["Ga", 0.0, 0.0, 0.1167], ["Ga", 0.1667, 0.3333, 0.1167], ["Ga", 0.3333, 0.6667, 0.1167], ["Ga", 0.3333, 0.1667, 0.1167], ["Ga", 0.5, 0.5, 0.1167], ["Ga", 0.6667, 0.8333, 0.1167], ["Ga", 0.5, 0.0, 0.1167], ["Ga", 0.6667, 0.3333, 0.1167], ["Ga", 0.8333, 0.6667, 0.1167], ["Ga", 0.8333, 0.1667, 0.1167], ["N", 0.1667, 0.6667, 0.1311], ["N", 0.3333, 1.0, 0.1311], ["N", 0.1667, 0.1667, 0.1311], ["N", 0.3333, 0.5, 0.1311], ["N", 0.5, 0.8333, 0.1311], ["N", 0.5, 0.3333, 0.1311], ["N", 0.6667, 0.6667, 0.1311], ["N", 0.8333, 1.0, 0.1311], ["N", 0.6667, 0.1667, 0.1311], ["N", 0.8333, 0.5, 0.1311], ["N", 0.0, 0.8333, 0.1311], ["N", 1.0, 0.3333, 0.1311], ["Ga", 0.1667, 0.6667, 0.1751], ["Ga", 0.3333, 1.0, 0.1751], ["Ga", 0.1667, 0.1667, 0.1751], ["Ga", 0.3333, 0.5, 0.1751], ["Ga", 0.5, 0.8333, 0.1751], ["Ga", 0.5, 0.3333, 0.1751], ["Ga", 0.6667, 0.6667, 0.1751], ["Ga", 0.8333, 1.0, 0.1751], ["Ga", 0.6667, 0.1667, 0.1751], ["Ga", 0.8333, 0.5, 0.1751], ["Ga", 0.0, 0.8333, 0.1751], ["Ga", 1.0, 0.3333, 0.1751], ["N", 0.0, 0.5, 0.1894], ["N", 0.1667, 0.8333, 0.1894], ["N", 0.0, 0.0, 0.1894], ["N", 0.1667, 0.3333, 0.1894], ["N", 0.3333, 0.6667, 0.1894], ["N", 0.3333, 0.1667, 0.1894], ["N", 0.5, 0.5, 0.1894], ["N", 0.6667, 0.8333, 0.1894], ["N", 0.5, 0.0, 0.1894], ["N", 0.6667, 0.3333, 0.1894], ["N", 0.8333, 0.6667, 0.1894], ["N", 0.8333, 0.1667, 0.1894], ["Ga", 0.0, 0.5, 0.2334], ["Ga", 0.1667, 0.8333, 0.2334], ["Ga", 0.0, 0.0, 0.2334], ["Ga", 0.1667, 0.3333, 0.2334], ["Ga", 0.3333, 0.6667, 0.2334], ["Ga", 0.3333, 0.1667, 0.2334], ["Ga", 0.5, 0.5, 0.2334], ["Ga", 0.6667, 0.8333, 0.2334], ["Ga", 0.5, 0.0, 0.2334], ["Ga", 0.6667, 0.3333, 0.2334], ["Ga", 0.8333, 0.6667, 0.2334], ["Ga", 0.8333, 0.1667, 0.2334], ["N", 0.1667, 0.6667, 0.2478], ["N", 0.3333, 1.0, 0.2478], ["N", 0.1667, 0.1667, 0.2478], ["N", 0.3333, 0.5, 0.2478], ["N", 0.5, 0.8333, 0.2478], ["N", 0.5, 0.3333, 0.2478], ["N", 0.6667, 0.6667, 0.2478], ["N", 0.8333, 1.0, 0.2478], ["N", 0.6667, 0.1667, 0.2478], ["N", 0.8333, 0.5, 0.2478], ["N", 0.0, 0.8333, 0.2478], ["N", 1.0, 0.3333, 0.2478], ["H", 0.3333, 1.0, 0.2707], ["H", 0.1667, 0.1667, 0.2707], ["H", 0.3333, 0.5, 0.2707], ["H", 0.5, 0.8333, 0.2707], ["H", 0.6667, 0.6667, 0.2707], ["H", 0.6667, 0.1667, 0.2707], ["H", 0.8333, 0.5, 0.2707], ["H", 0.0, 0.8333, 0.2707], ["H", 1.0, 0.3333, 0.2707], ["Hf", 0.5509, 0.3059, 0.8808], ["O", 0.8379, 0.1894, 0.9603], ["O", 0.7688, 0.9699, 0.7585], ["Hf", 0.3513, 0.9661, 0.9323], ["O", 0.3812, 0.9291, 0.7478], ["O", 0.8281, 0.9072, 0.7081], ["O", 0.642, 0.5039, 0.8664], ["Be", 0.9543, 0.0556, 0.6877], ["O", 0.9821, 0.9356, 0.759], ["Hf", 0.2688, 0.2451, 0.7007], ["O", 0.8922, 0.6387, 0.9018], ["Be", 0.6236, 0.6492, 0.8807], ["Be", 0.1327, 0.5212, 0.8457], ["O", 0.0029, 0.3379, 0.9122], ["O", 0.8838, 0.299, 0.7301], ["O", 0.8449, 0.0879, 0.672], ["Be", 0.3199, 0.118, 0.7893], ["O", 0.8497, 0.2454, 0.8065], ["O", 0.6524, 0.6345, 0.9152], ["Be", 0.238, 0.5617, 0.7914], ["O", 0.7112, 0.4093, 0.7602], ["Be", 0.3689, 0.3905, 0.7997], ["Be", 0.0193, 0.3105, 0.8027], ["O", 0.0373, 0.2201, 0.7753], ["O", 0.627, 0.8045, 0.668], ["O", 0.4779, 0.6412, 0.8729], ["Be", 0.624, 0.9054, 0.7701], ["O", 0.8286, 0.6987, 0.667], ["Be", 0.5406, 0.6558, 0.6815], ["Hf", 0.2081, 0.9752, 0.8699], ["O", 0.7635, 0.7777, 0.8649], ["O", 0.5562, 0.1688, 0.7219], ["Hf", 0.9596, 0.1542, 0.9312], ["O", 0.4808, 0.3572, 0.9177], ["O", 0.8146, 0.7315, 0.8144], ["O", 0.2067, 0.4515, 0.8673], ["Be", 0.4093, 0.8362, 0.7724], ["Hf", 0.5408, 0.0306, 0.8325], ["Be", 0.3448, 0.5202, 0.9481], ["Hf", 0.3627, 0.7366, 0.8848], ["Be", 0.8084, 0.84, 0.954], ["O", 0.8283, 0.7099, 0.9576], ["O", 0.4051, 0.3858, 0.7278], ["O", 0.9936, 0.787, 0.708], ["Hf", 0.843, 0.6488, 0.8551], ["Be", 0.8212, 0.8636, 0.7455], ["O", 0.2931, 0.4353, 0.9194], ["Be", 0.1758, 0.7083, 0.6819], ["Be", 0.7003, 0.5676, 0.6813], ["O", 0.1911, 0.869, 0.6674], ["Be", 0.892, 0.831, 0.6894], ["O", 0.1065, 0.4711, 0.8106], ["O", 0.0315, 0.2185, 0.8302], ["O", 0.1059, 0.0388, 0.8414], ["O", 0.7781, 0.5241, 0.7026], ["O", 0.5484, 0.9492, 0.7938], ["Be", 0.5382, 0.5051, 0.9311], ["Hf", 0.425, 0.8095, 0.7104], ["Be", 0.5598, 0.3373, 0.7736], ["O", 0.0559, 0.7839, 0.8488], ["O", 0.2119, 0.0258, 0.9137], ["O", 0.1803, 0.602, 0.9109], ["O", 0.3452, 0.1652, 0.6688], ["Hf", 0.1454, 0.8536, 0.7438], ["O", 0.0155, 0.9728, 0.6698], ["Hf", 0.9605, 0.4999, 0.91], ["O", 0.6708, 0.8432, 0.9589], ["Be", 0.3672, 0.5164, 0.8565], ["O", 0.2826, 0.8663, 0.8918], ["O", 0.2448, 0.6878, 0.845], ["O", 0.2827, 0.5997, 0.9633], ["Hf", 0.2752, 0.2305, 0.9286], ["O", 0.2307, 0.3441, 0.6701], ["Be", 0.3263, 0.0205, 0.6801], ["O", 0.2606, 0.214, 0.7967], ["O", 0.5134, 0.1275, 0.9067], ["Hf", 0.7405, 0.3423, 0.7192], ["Be", 0.1715, 0.4438, 0.9033], ["Be", 0.793, 0.8392, 0.8324], ["O", 0.8456, 0.9793, 0.8173], ["O", 0.6919, 0.2653, 0.6743], ["O", 0.4666, 0.1758, 0.7761], ["O", 0.4673, 0.5044, 0.9612], ["O", 0.2018, 0.9581, 0.7864], ["O", 0.3349, 0.9636, 0.8343], ["Be", 0.7189, 0.9429, 0.6886], ["Hf", 0.1734, 0.7807, 0.8139], ["O", 0.2712, 0.7163, 0.7854], ["Hf", 0.0467, 0.0544, 0.797], ["O", 0.5283, 0.4507, 0.7844], ["O", 0.4571, 0.8339, 0.9233], ["O", 0.3325, 0.5043, 0.7806], ["O", 0.3437, 0.194, 0.869], ["Be", 0.9242, 0.6399, 0.6886], ["O", 0.0128, 0.5386, 0.9557], ["O", 0.7613, 0.1222, 0.8545], ["O", 0.4958, 0.7766, 0.7547], ["O", 0.4613, 0.6448, 0.7096], ["O", 0.8178, 0.5047, 0.8206], ["O", 0.2181, 0.8054, 0.9592], ["O", 0.7562, 0.3411, 0.8969], ["O", 0.0606, 0.1602, 0.7119], ["O", 0.6209, 0.9833, 0.7061], ["O", 0.2278, 0.0205, 0.7122], ["Be", 0.862, 0.1202, 0.8286], ["O", 0.455, 0.9994, 0.6727], ["O", 0.1071, 0.1781, 0.898], ["O", 0.1373, 0.2516, 0.9588], ["O", 0.3135, 0.7055, 0.6705], ["O", 0.6031, 0.2343, 0.8414], ["O", 0.69, 0.3464, 0.9592], ["O", 0.0111, 0.6989, 0.7752], ["O", 0.2094, 0.7425, 0.7168], ["Be", 0.6073, 0.9012, 0.9355], ["Hf", 0.8018, 0.6059, 0.7809], ["Be", 0.1812, 0.6441, 0.9481], ["Be", 0.6856, 0.0137, 0.8801], ["Be", 0.1083, 0.9179, 0.6879], ["Hf", 0.4887, 0.5683, 0.7507], ["O", 0.3625, 0.4103, 0.8349], ["O", 0.5343, 0.0348, 0.9601], ["Be", 0.7949, 0.6547, 0.9248], ["Hf", 0.917, 0.1488, 0.7406], ["O", 0.9443, 0.9847, 0.9563], ["Hf", 0.683, 0.2, 0.9346], ["Hf", 0.8182, 0.3395, 0.8401], ["O", 0.555, 0.5296, 0.6704], ["O", 0.7133, 0.6928, 0.753], ["O", 0.0201, 0.5926, 0.6715], ["O", 0.3341, 0.1344, 0.9602], ["Be", 0.587, 0.1013, 0.6919], ["O", 0.7327, 0.0315, 0.9136], ["Be", 0.471, 0.0896, 0.7492], ["O", 0.9849, 0.487, 0.8631], ["O", 0.5395, 0.9116, 0.8656], ["Hf", 0.1921, 0.2474, 0.8548]]}, "structure_after_r2scan": {"lattice_angstrom": [[9.567, 5.524, 0.0], [-9.567, 5.524, 0.0], [0.0, 0.0, 44.508]], "sites_fractional": [["Ga", 0.0011, 0.5119, 0.6337], ["Ga", 0.1698, 0.8376, 0.6269], ["Ga", 0.0028, 0.9972, 0.6281], ["Ga", 0.1738, 0.3383, 0.632], ["Ga", 0.3321, 0.6723, 0.6312], ["Ga", 0.3353, 0.1711, 0.6281], ["Ga", 0.505, 0.5003, 0.6296], ["Ga", 0.6634, 0.8312, 0.6276], ["Ga", 0.4934, 0.9976, 0.6312], ["Ga", 0.6697, 0.3194, 0.6348], ["Ga", 0.8325, 0.6706, 0.6262], ["Ga", 0.8362, 0.158, 0.634], ["N", 0.1658, 0.6675, 0.6151], ["N", 0.3358, 0.0048, 0.614], ["N", 0.1663, 0.1686, 0.6154], ["N", 0.339, 0.5069, 0.6168], ["N", 0.4972, 0.8358, 0.6155], ["N", 0.5089, 0.3345, 0.617], ["N", 0.6653, 0.6669, 0.6135], ["N", 0.8353, 0.996, 0.6152], ["N", 0.6693, 0.158, 0.6175], ["N", 0.8281, 0.4955, 0.6181], ["N", 0.0018, 0.8326, 0.6138], ["N", 0.0005, 0.3372, 0.6206], ["Ga", 0.1664, 0.6659, 0.5719], ["Ga", 0.3346, 0.0009, 0.5711], ["Ga", 0.1667, 0.1673, 0.5718], ["Ga", 0.3342, 0.5016, 0.5727], ["Ga", 0.4988, 0.8339, 0.572], ["Ga", 0.5026, 0.334, 0.5726], ["Ga", 0.6659, 0.6667, 0.5707], ["Ga", 0.8335, 0.0001, 0.5718], ["Ga", 0.667, 0.1651, 0.5732], ["Ga", 0.8322, 0.4976, 0.5731], ["Ga", 0.0005, 0.8337, 0.5706], ["Ga", 0.9998, 0.3338, 0.5741], ["N", 0.0, 0.5, 0.5577], ["N", 0.1667, 0.8333, 0.5577], ["N", 0.0, 0.0, 0.5577], ["N", 0.1667, 0.3333, 0.5577], ["N", 0.3333, 0.6667, 0.5577], ["N", 0.3333, 0.1667, 0.5577], ["N", 0.5, 0.5, 0.5577], ["N", 0.6667, 0.8333, 0.5577], ["N", 0.5, 0.0, 0.5577], ["N", 0.6667, 0.3333, 0.5577], ["N", 0.8333, 0.6667, 0.5577], ["N", 0.8333, 0.1667, 0.5577], ["Ga", 0.0, 0.5, 0.5137], ["Ga", 0.1667, 0.8333, 0.5137], ["Ga", 0.0, 0.0, 0.5137], ["Ga", 0.1667, 0.3333, 0.5137], ["Ga", 0.3333, 0.6667, 0.5137], ["Ga", 0.3333, 0.1667, 0.5137], ["Ga", 0.5, 0.5, 0.5137], ["Ga", 0.6667, 0.8333, 0.5137], ["Ga", 0.5, 0.0, 0.5137], ["Ga", 0.6667, 0.3333, 0.5137], ["Ga", 0.8333, 0.6667, 0.5137], ["Ga", 0.8333, 0.1667, 0.5137], ["N", 0.1667, 0.6667, 0.4993], ["N", 0.3333, 1.0, 0.4993], ["N", 0.1667, 0.1667, 0.4993], ["N", 0.3333, 0.5, 0.4993], ["N", 0.5, 0.8333, 0.4993], ["N", 0.5, 0.3333, 0.4993], ["N", 0.6667, 0.6667, 0.4993], ["N", 0.8333, 1.0, 0.4993], ["N", 0.6667, 0.1667, 0.4993], ["N", 0.8333, 0.5, 0.4993], ["N", 0.0, 0.8333, 0.4993], ["N", 1.0, 0.3333, 0.4993], ["Ga", 0.1667, 0.6667, 0.4553], ["Ga", 0.3333, 1.0, 0.4553], ["Ga", 0.1667, 0.1667, 0.4553], ["Ga", 0.3333, 0.5, 0.4553], ["Ga", 0.5, 0.8333, 0.4553], ["Ga", 0.5, 0.3333, 0.4553], ["Ga", 0.6667, 0.6667, 0.4553], ["Ga", 0.8333, 1.0, 0.4553], ["Ga", 0.6667, 0.1667, 0.4553], ["Ga", 0.8333, 0.5, 0.4553], ["Ga", 0.0, 0.8333, 0.4553], ["Ga", 1.0, 0.3333, 0.4553], ["N", 0.0, 0.5, 0.441], ["N", 0.1667, 0.8333, 0.441], ["N", 0.0, 0.0, 0.441], ["N", 0.1667, 0.3333, 0.441], ["N", 0.3333, 0.6667, 0.441], ["N", 0.3333, 0.1667, 0.441], ["N", 0.5, 0.5, 0.441], ["N", 0.6667, 0.8333, 0.441], ["N", 0.5, 0.0, 0.441], ["N", 0.6667, 0.3333, 0.441], ["N", 0.8333, 0.6667, 0.441], ["N", 0.8333, 0.1667, 0.441], ["Ga", 0.0, 0.5, 0.397], ["Ga", 0.1667, 0.8333, 0.397], ["Ga", 0.0, 0.0, 0.397], ["Ga", 0.1667, 0.3333, 0.397], ["Ga", 0.3333, 0.6667, 0.397], ["Ga", 0.3333, 0.1667, 0.397], ["Ga", 0.5, 0.5, 0.397], ["Ga", 0.6667, 0.8333, 0.397], ["Ga", 0.5, 0.0, 0.397], ["Ga", 0.6667, 0.3333, 0.397], ["Ga", 0.8333, 0.6667, 0.397], ["Ga", 0.8333, 0.1667, 0.397], ["N", 0.1667, 0.6667, 0.3826], ["N", 0.3333, 1.0, 0.3826], ["N", 0.1667, 0.1667, 0.3826], ["N", 0.3333, 0.5, 0.3826], ["N", 0.5, 0.8333, 0.3826], ["N", 0.5, 0.3333, 0.3826], ["N", 0.6667, 0.6667, 0.3826], ["N", 0.8333, 1.0, 0.3826], ["N", 0.6667, 0.1667, 0.3826], ["N", 0.8333, 0.5, 0.3826], ["N", 0.0, 0.8333, 0.3826], ["N", 1.0, 0.3333, 0.3826], ["H", 0.3333, 1.0, 0.3597], ["H", 0.1667, 0.1667, 0.3597], ["H", 0.3333, 0.5, 0.3597], ["H", 0.5, 0.8333, 0.3597], ["H", 0.6667, 0.6667, 0.3597], ["H", 0.6667, 0.1667, 0.3597], ["H", 0.8333, 0.5, 0.3597], ["H", 0.0, 0.8333, 0.3597], ["H", 1.0, 0.3333, 0.3597], ["Ga", 0.9984, 0.5032, 0.9975], ["Ga", 0.1711, 0.8299, 0.9993], ["Ga", 0.9978, 0.0014, 0.998], ["Ga", 0.1626, 0.3255, 0.9995], ["Ga", 0.3261, 0.659, 0.0026], ["Ga", 0.3341, 0.1634, 0.001], ["Ga", 0.4975, 0.5009, 0.0017], ["Ga", 0.6606, 0.834, 0.0009], ["Ga", 0.5032, 0.0046, 0.0015], ["Ga", 0.668, 0.3373, 0.0002], ["Ga", 0.8338, 0.6701, 0.9985], ["Ga", 0.8325, 0.1694, 0.0017], ["N", 0.1617, 0.6633, 0.0156], ["N", 0.3339, 0.9974, 0.015], ["N", 0.1647, 0.1614, 0.0145], ["N", 0.3277, 0.492, 0.0159], ["N", 0.4945, 0.8316, 0.0142], ["N", 0.4999, 0.334, 0.0143], ["N", 0.6664, 0.6687, 0.0144], ["N", 0.8318, 0.0008, 0.0147], ["N", 0.6681, 0.171, 0.0157], ["N", 0.8346, 0.5053, 0.0136], ["N", 0.0038, 0.8363, 0.0123], ["N", 0.0018, 0.3376, 0.0133], ["Ga", 0.1651, 0.666, 0.0586], ["Ga", 0.3329, 0.9991, 0.0585], ["Ga", 0.166, 0.1657, 0.0582], ["Ga", 0.3321, 0.4981, 0.0589], ["Ga", 0.4994, 0.8332, 0.0585], ["Ga", 0.5002, 0.3333, 0.0582], ["Ga", 0.6672, 0.6669, 0.0582], ["Ga", 0.8338, 0.0003, 0.0583], ["Ga", 0.667, 0.1676, 0.0589], ["Ga", 0.8343, 0.5013, 0.0576], ["Ga", 0.001, 0.8341, 0.0571], ["Ga", 0.0012, 0.3353, 0.0577], ["N", 0.0, 0.5, 0.0727], ["N", 0.1667, 0.8333, 0.0727], ["N", 0.0, 0.0, 0.0727], ["N", 0.1667, 0.3333, 0.0727], ["N", 0.3333, 0.6667, 0.0727], ["N", 0.3333, 0.1667, 0.0727], ["N", 0.5, 0.5, 0.0727], ["N", 0.6667, 0.8333, 0.0727], ["N", 0.5, 0.0, 0.0727], ["N", 0.6667, 0.3333, 0.0727], ["N", 0.8333, 0.6667, 0.0727], ["N", 0.8333, 0.1667, 0.0727], ["Ga", 0.0, 0.5, 0.1167], ["Ga", 0.1667, 0.8333, 0.1167], ["Ga", 0.0, 0.0, 0.1167], ["Ga", 0.1667, 0.3333, 0.1167], ["Ga", 0.3333, 0.6667, 0.1167], ["Ga", 0.3333, 0.1667, 0.1167], ["Ga", 0.5, 0.5, 0.1167], ["Ga", 0.6667, 0.8333, 0.1167], ["Ga", 0.5, 0.0, 0.1167], ["Ga", 0.6667, 0.3333, 0.1167], ["Ga", 0.8333, 0.6667, 0.1167], ["Ga", 0.8333, 0.1667, 0.1167], ["N", 0.1667, 0.6667, 0.1311], ["N", 0.3333, 1.0, 0.1311], ["N", 0.1667, 0.1667, 0.1311], ["N", 0.3333, 0.5, 0.1311], ["N", 0.5, 0.8333, 0.1311], ["N", 0.5, 0.3333, 0.1311], ["N", 0.6667, 0.6667, 0.1311], ["N", 0.8333, 1.0, 0.1311], ["N", 0.6667, 0.1667, 0.1311], ["N", 0.8333, 0.5, 0.1311], ["N", 0.0, 0.8333, 0.1311], ["N", 1.0, 0.3333, 0.1311], ["Ga", 0.1667, 0.6667, 0.1751], ["Ga", 0.3333, 1.0, 0.1751], ["Ga", 0.1667, 0.1667, 0.1751], ["Ga", 0.3333, 0.5, 0.1751], ["Ga", 0.5, 0.8333, 0.1751], ["Ga", 0.5, 0.3333, 0.1751], ["Ga", 0.6667, 0.6667, 0.1751], ["Ga", 0.8333, 1.0, 0.1751], ["Ga", 0.6667, 0.1667, 0.1751], ["Ga", 0.8333, 0.5, 0.1751], ["Ga", 0.0, 0.8333, 0.1751], ["Ga", 1.0, 0.3333, 0.1751], ["N", 0.0, 0.5, 0.1894], ["N", 0.1667, 0.8333, 0.1894], ["N", 0.0, 0.0, 0.1894], ["N", 0.1667, 0.3333, 0.1894], ["N", 0.3333, 0.6667, 0.1894], ["N", 0.3333, 0.1667, 0.1894], ["N", 0.5, 0.5, 0.1894], ["N", 0.6667, 0.8333, 0.1894], ["N", 0.5, 0.0, 0.1894], ["N", 0.6667, 0.3333, 0.1894], ["N", 0.8333, 0.6667, 0.1894], ["N", 0.8333, 0.1667, 0.1894], ["Ga", 0.0, 0.5, 0.2334], ["Ga", 0.1667, 0.8333, 0.2334], ["Ga", 0.0, 0.0, 0.2334], ["Ga", 0.1667, 0.3333, 0.2334], ["Ga", 0.3333, 0.6667, 0.2334], ["Ga", 0.3333, 0.1667, 0.2334], ["Ga", 0.5, 0.5, 0.2334], ["Ga", 0.6667, 0.8333, 0.2334], ["Ga", 0.5, 0.0, 0.2334], ["Ga", 0.6667, 0.3333, 0.2334], ["Ga", 0.8333, 0.6667, 0.2334], ["Ga", 0.8333, 0.1667, 0.2334], ["N", 0.1667, 0.6667, 0.2478], ["N", 0.3333, 1.0, 0.2478], ["N", 0.1667, 0.1667, 0.2478], ["N", 0.3333, 0.5, 0.2478], ["N", 0.5, 0.8333, 0.2478], ["N", 0.5, 0.3333, 0.2478], ["N", 0.6667, 0.6667, 0.2478], ["N", 0.8333, 1.0, 0.2478], ["N", 0.6667, 0.1667, 0.2478], ["N", 0.8333, 0.5, 0.2478], ["N", 0.0, 0.8333, 0.2478], ["N", 1.0, 0.3333, 0.2478], ["H", 0.3333, 1.0, 0.2707], ["H", 0.1667, 0.1667, 0.2707], ["H", 0.3333, 0.5, 0.2707], ["H", 0.5, 0.8333, 0.2707], ["H", 0.6667, 0.6667, 0.2707], ["H", 0.6667, 0.1667, 0.2707], ["H", 0.8333, 0.5, 0.2707], ["H", 0.0, 0.8333, 0.2707], ["H", 1.0, 0.3333, 0.2707], ["Hf", 0.5479, 0.3092, 0.8808], ["O", 0.8356, 0.1916, 0.9603], ["O", 0.7643, 0.9718, 0.7591], ["Hf", 0.3488, 0.9715, 0.9326], ["O", 0.3775, 0.9322, 0.7486], ["O", 0.8268, 0.9113, 0.7087], ["O", 0.6393, 0.5082, 0.8671], ["Be", 0.9523, 0.0582, 0.6883], ["O", 0.9772, 0.9363, 0.7597], ["Hf", 0.2657, 0.2461, 0.7012], ["O", 0.8899, 0.6428, 0.9023], ["Be", 0.6218, 0.6525, 0.8813], ["Be", 0.1313, 0.5245, 0.846], ["O", 0.0004, 0.3418, 0.9129], ["O", 0.8787, 0.2988, 0.7307], ["O", 0.8429, 0.0896, 0.6723], ["Be", 0.3164, 0.1227, 0.7912], ["O", 0.846, 0.2478, 0.8069], ["O", 0.6502, 0.6371, 0.916], ["Be", 0.2359, 0.5655, 0.792], ["O", 0.7072, 0.4115, 0.7606], ["Be", 0.3704, 0.3987, 0.8011], ["Be", 0.0155, 0.3126, 0.803], ["O", 0.0328, 0.22, 0.7757], ["O", 0.627, 0.8055, 0.6683], ["O", 0.4769, 0.6463, 0.8741], ["Be", 0.6199, 0.907, 0.7709], ["O", 0.8262, 0.7012, 0.6675], ["Be", 0.5379, 0.6572, 0.6819], ["Hf", 0.2033, 0.978, 0.8706], ["O", 0.7623, 0.7821, 0.8657], ["O", 0.5538, 0.1698, 0.7228], ["Hf", 0.9574, 0.1568, 0.9307], ["O", 0.4774, 0.3603, 0.9176], ["O", 0.8122, 0.736, 0.8149], ["O", 0.2043, 0.4555, 0.8679], ["Be", 0.4055, 0.8395, 0.773], ["Hf", 0.5379, 0.0359, 0.8325], ["Be", 0.3413, 0.5226, 0.9484], ["Hf", 0.3613, 0.742, 0.8854], ["Be", 0.8083, 0.8435, 0.954], ["O", 0.8275, 0.7132, 0.9581], ["O", 0.4002, 0.3862, 0.7287], ["O", 0.9911, 0.7898, 0.7084], ["Hf", 0.8397, 0.6514, 0.8556], ["Be", 0.8171, 0.8653, 0.7464], ["O", 0.2901, 0.4394, 0.9196], ["Be", 0.1735, 0.7107, 0.6825], ["Be", 0.6981, 0.5698, 0.6818], ["O", 0.1894, 0.8722, 0.668], ["Be", 0.8895, 0.8338, 0.6901], ["O", 0.1037, 0.4736, 0.8109], ["O", 0.0272, 0.2218, 0.8308], ["O", 0.0979, 0.0385, 0.8423], ["O", 0.7765, 0.5266, 0.7031], ["O", 0.544, 0.9518, 0.7943], ["Be", 0.5346, 0.5073, 0.9313], ["Hf", 0.4211, 0.8111, 0.7113], ["Be", 0.5571, 0.3406, 0.7746], ["O", 0.0528, 0.785, 0.8495], ["O", 0.2075, 0.0289, 0.9142], ["O", 0.1783, 0.607, 0.9113], ["O", 0.3434, 0.1674, 0.6691], ["Hf", 0.1416, 0.8566, 0.7447], ["O", 0.0139, 0.9753, 0.6704], ["Hf", 0.9594, 0.5049, 0.9103], ["O", 0.6707, 0.8467, 0.9591], ["Be", 0.365, 0.5211, 0.8579], ["O", 0.2816, 0.8719, 0.8923], ["O", 0.2423, 0.6907, 0.8455], ["O", 0.2804, 0.6029, 0.9636], ["Hf", 0.2726, 0.2346, 0.9287], ["O", 0.2295, 0.3454, 0.6703], ["Be", 0.3245, 0.0233, 0.6803], ["O", 0.2574, 0.2185, 0.7999], ["O", 0.511, 0.1324, 0.9071], ["Hf", 0.7369, 0.344, 0.7198], ["Be", 0.1681, 0.4467, 0.9037], ["Be", 0.7911, 0.8429, 0.8333], ["O", 0.8412, 0.9821, 0.818], ["O", 0.6883, 0.2661, 0.6748], ["O", 0.4613, 0.1794, 0.777], ["O", 0.4622, 0.5035, 0.9614], ["O", 0.1974, 0.9638, 0.7872], ["O", 0.3324, 0.9683, 0.8346], ["Be", 0.7165, 0.9445, 0.6889], ["Hf", 0.1712, 0.7844, 0.8149], ["O", 0.2675, 0.7194, 0.786], ["Hf", 0.0419, 0.0551, 0.7979], ["O", 0.5267, 0.4544, 0.7855], ["O", 0.457, 0.8374, 0.9238], ["O", 0.3321, 0.5094, 0.7818], ["O", 0.3404, 0.1958, 0.8693], ["Be", 0.922, 0.6429, 0.689], ["O", 0.0112, 0.5426, 0.9561], ["O", 0.7591, 0.1268, 0.8551], ["O", 0.4917, 0.7788, 0.7555], ["O", 0.4602, 0.6477, 0.7102], ["O", 0.814, 0.5076, 0.8212], ["O", 0.2169, 0.809, 0.9595], ["O", 0.7545, 0.3451, 0.897], ["O", 0.0588, 0.1635, 0.7123], ["O", 0.6172, 0.9837, 0.7064], ["O", 0.2247, 0.0232, 0.7127], ["Be", 0.8583, 0.1237, 0.829], ["O", 0.4528, 0.0025, 0.6731], ["O", 0.1056, 0.1835, 0.8979], ["O", 0.1347, 0.2549, 0.959], ["O", 0.3113, 0.7075, 0.6711], ["O", 0.6014, 0.239, 0.8416], ["O", 0.6872, 0.3493, 0.9593], ["O", 0.008, 0.7019, 0.7759], ["O", 0.2055, 0.7442, 0.7173], ["Be", 0.6081, 0.9022, 0.935], ["Hf", 0.799, 0.6083, 0.7817], ["Be", 0.1792, 0.6476, 0.9483], ["Be", 0.6823, 0.0169, 0.8801], ["Be", 0.1065, 0.9203, 0.6886], ["Hf", 0.4856, 0.5704, 0.7514], ["O", 0.365, 0.4189, 0.8361], ["O", 0.5317, 0.0407, 0.9604], ["Be", 0.7925, 0.6567, 0.9254], ["Hf", 0.9135, 0.1492, 0.7409], ["O", 0.9438, 0.9879, 0.9564], ["Hf", 0.681, 0.2035, 0.9347], ["Hf", 0.8174, 0.3428, 0.8407], ["O", 0.5528, 0.531, 0.6708], ["O", 0.7102, 0.6952, 0.7536], ["O", 0.0182, 0.5964, 0.6718], ["O", 0.3323, 0.1388, 0.9603], ["Be", 0.584, 0.103, 0.6927], ["O", 0.731, 0.0322, 0.9134], ["Be", 0.4668, 0.0928, 0.7502], ["O", 0.9841, 0.4911, 0.8635], ["O", 0.5355, 0.9173, 0.8658], ["Hf", 0.1915, 0.2515, 0.8541]]}, "definitions": "The barrier for holes is the channel's valence edge less the insulator's, and that for electrons is the insulator's conduction edge less the channel's. By our own rule, the glass's valence edge passes over one filled level for every 20 anions, which in oxides usually puts it 0.2 to 0.7 eV under the highest, and with nitrogen can put it further. Its conduction edge passes over up to as many empty levels that are spread over fewer than ten atoms.", "run_times": ["r²SCAN and HSE06 on the channel's crystal (4 atoms): 11 s on 16 vCPUs (Intel Xeon).", "melt, quench and vibrations of the glass with PET-MAD, 6 runs (120 atoms): 1,316 to 4,186 s each on 4 vCPUs (AMD EPYC, Intel Xeon).", "r²SCAN relaxation of the glass in the DFT code, 6 runs (120 atoms): 196 to 1,055 s each on 16 vCPUs (AMD EPYC, Intel Xeon).", "levels of the glass in the DFT code, once with HSE06 and twice with dielectric-dependent PBE0, 6 runs (120 atoms): 458 to 954 s each on 16 vCPUs (AMD EPYC, Intel Xeon).", "melt and quench of the insulator on the channel with PET-MAD, 10 runs (304 atoms): 1,325 to 2,072 s each on 16 vCPUs (AMD EPYC, Intel Xeon).", "r²SCAN relaxation of the stack in the DFT code, 10 runs (394 atoms): 424 to 914 s each on 16 vCPUs (AMD EPYC, Intel Xeon)."]}